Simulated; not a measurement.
{"formula": "Cs7Co4Se8", "space_group": "C2/c", "property": "altermagnetism and spin splitting", "method": {"name": "r²SCAN+rVV10", "program": "dft", "known_error": "Its classing of a given order agreed with a second analysis for all 137 antiferromagnets in our tests, so it is as sure as the calculated order and structure."}, "notes": ["These values belong to the calculated collinear order, which may well not be the real one, and another order would have others.", "The remaining notes are on the crystal's structure and ground state.", "r²SCAN's large moments can open a gap in a chalcogenide or pnictide of Fe, Co or Ni that is really a metal, as FeSe is, though a real gap may also be over twice as wide.", "r²SCAN+rVV10 can choose the wrong magnetic order, or give one to a crystal that really has none."], "values": {"is_altermagnet": false, "largest_spin_moment_within_a_sphere_μB": 2.4, "best_other_order_less_best_altermagnet_meV_per_magnetic_atom": -6.2}, "structure": {"cell": {"a": 19.342, "b": 8.747, "c": 17.042, "beta": 117.47}, "sites": [["Cs", "4e", 0, 0.2315, 0.25], ["Cs", "8f", 0.0023, 0.2507, 0.4852], ["Cs", "8f", 0.237, 0.2363, 0.1111], ["Cs", "8f", 0.2406, 0.2456, 0.3616], ["Co", "8f", 0.0584, 0.1631, 0.7259], ["Co", "8f", 0.0596, 0.3726, 0.8335], ["Se", "8f", 0.0776, 0.4318, 0.7033], ["Se", "8f", 0.0798, 0.1036, 0.8759], ["Se", "8f", 0.1343, 0.0093, 0.6851], ["Se", "8f", 0.1403, 0.4743, 0.4513]], "relaxed_in": "r²SCAN+rVV10", "starting_structure": "a calculated one from the Materials Cloud three-dimensional crystals database, as copied in the data set Massive Atomic Diversity"}, "ground_state": {"method": "r²SCAN+rVV10", "program": "dft", "energy_above_hull_meV_per_atom": 0, "magnetic_order": "antiferromagnetic"}, "notes_on_the_results": {"notes": ["In the calculated order, spins are parallel out to 7.21 Å, and opposed in all of the Co2–Co2 pairs at 7.25 Å and in all at 7.39 Å. An element's sites are numbered as they come in the structure. The real crystal's pattern can be another.", "It isn't an altermagnet, since an inversion takes one spin's atoms to the other's, which makes the two spins' bands the same at every k-point. Of the orders that were searched, the best altermagnet lies 6.2 meV per Co higher."]}}